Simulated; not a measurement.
{"formula": "PrRu4P12", "space_group": "Im-3", "property": "the elastic constants, and the bulk, shear and Young's moduli", "method": {"name": "small strains, starting from the crystal as relaxed in optB86b-vdW", "program": "VASP 6.6.1", "run_in": "optB86b-vdW", "as_run": ["VASP strained the relaxed crystal, in optB86b-vdW."], "in_general": "The cell is strained slightly along each independent direction, its atoms are relaxed, and the elastic constants are read from the stresses, in the ground state's own method and magnetic order. The moduli are Hill's means for a dense polycrystal at 0 K. They say how a perfect crystal gives at first, and nothing of when it yields or breaks. Our DFT code, VASP or ABINIT gives the forces and stresses, and our own scripts fit the constants to them. Outside our DFT code they also relax the atoms, and they correct VASP's stress for its cutoff.", "caveats": ["Our PAW files hold the 4f electrons of Pr in the core, as those of a trivalent ion, so its 4f moments and levels are left out unless a method treats that shell by name."]}, "notes": ["VASP strained the relaxed crystal, in optB86b-vdW."], "structure": {"cell": {"a": 8.085}, "sites": [["Pr", "2a", 0, 0, 0], ["Ru", "8c", 0.25, 0.25, 0.25], ["P", "24g", 0, 0.1442, 0.3573]], "relaxed_in": "optB86b-vdW", "starting_structure": "a calculated one from the Materials Project"}, "values": {"bulk_modulus_in_GPa": 167, "shear_modulus_in_GPa": 102, "Young's_modulus_in_GPa": 255}, "notes_on_the_results": {"notes": ["Elastic constants in GPa (atoms relaxed under strains of about 2%): C₁₁ = 304, C₁₂ = 99.4, C₄₄ = 103.", "A polycrystal, by Hill's mean: bulk modulus 167 GPa, shear modulus 102 GPa, Young's modulus 255 GPa, Poisson's ratio 0.25."]}, "run_times": {"this_calculation": ["The learned potential PET-OMat, finite-difference Hessian to precondition DFT's relaxation, 2 runs (17 atoms): 12 to 15 s each on 4 vCPUs (AMD EPYC).", "VASP, optB86b-vdW relaxation in a fixed cell for the elastic constants, 2 runs (17 atoms, 8×8×8 k-mesh): 12 min (3 steps) and 13 min (4 steps) on 32 vCPUs (Intel Xeon).", "Together these used 13 vCPU-hours."]}}